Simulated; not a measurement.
{"formula": "Sr2HfVO6", "space_group": "C2/m", "property": "orbital make-up of the electronic states", "method": {"name": "r²SCAN+U (U = 1 eV on V), with Löwdin's projections of the states", "program": "our DFT code", "known_error": "In our tests on eleven compounds of Cr to Ni, VASP's U, which acts on other orbitals than our DFT code's, gave the d states 1 to 9 points more of the valence edge, in one made the lowest empty state another band's, and moved the d states' centre up by up to 0.4 eV and the anion's p down by up to 0.6 in the five where those were compared, while another choice of orbitals often changes a share by 10 to 60% of itself."}, "notes": ["Our DFT code projects the states on free atoms' orbitals, made orthogonal by Löwdin's method, and our own script averages over energy, so counts and shares are approximate.", "A shell's centre is the mean energy of the middle 80% of its filled states, over all its element's atoms, and its marks are the means around their 10% and 90% points. Its count includes its share of the bonds, so a formally empty shell has one too.", "What a shell has below the lowest energy that is counted, as in the 2s bands of N, O and F, is left out, so its count can be short.", "Energies are from the valence-band top, and states are counted down to −12 eV. A shell may have gaps between its marks, so its centre is a mean and needn't be a level. Weight in a distant band can pull a mark far out, and the centre too.", "The U lowers the filled states of the shell that it acts on and raises the empty ones, so these figures depend on its size.", "The shares of the highest filled and the lowest empty state are means over any states that are degenerate with them. Those within 0.3 eV can differ, since a flatter band nearby can outweigh that state.", "The rest of the states lies in shells that aren't named, such as most elements' outer s, or in no orbital, as between the atoms. Most metals' empty p shells aren't projected on, so their neighbours' counts and shares take in part of that weight.", "The empty d shell of Sr is projected on for the shares, and not for the counts.", "The d shell of Sr is wide enough to take in part of the neighbours' states, so its weight in the filled states can be too high.", "These states are calculated without spin–orbit coupling, which would split Hf 5d.", "The remaining notes are on the crystal's structure and ground state.", "r²SCAN+U can choose the wrong magnetic order, or give one to a crystal that really has none.", "A U can give moments to a compound with one d electron that really has none, as it does the metal SrVO₃, and VO₂, whose ions really pair."], "caution": "The crystal's structure or ground state is in some doubt; see the notes after the results.", "values": {"filled_shells": {"Hf 5d": {"electrons_per_atom": 1.8, "centre_eV": -4.29, "lower_mark_eV": -5.4, "upper_mark_eV": -2.6}, "V 3d": {"electrons_per_atom": 2.9, "centre_eV": -3.61, "lower_mark_eV": -5.4, "upper_mark_eV": -0.1}, "O 2p": {"electrons_per_atom": 5.1, "centre_eV": -3.32, "lower_mark_eV": -5.2, "upper_mark_eV": -1.7}}, "shares_within_0.3_eV_of_the_valence_band_top_percent": {"V 3d": 65, "O 2p": 29, "Hf 5d": 2, "Sr 4d": 2, "the rest": 2}, "shares_within_0.3_eV_of_the_conduction_band_bottom_percent": {"V 3d": 77, "O 2p": 10, "Hf 5d": 10, "Sr 4d": 2, "the rest": 1}, "shares_of_the_highest_filled_state_percent": {"V 3d": 62, "O 2p": 32, "Sr 4d": 2, "Hf 5d": 2, "the rest": 2}, "shares_of_the_lowest_empty_state_percent": {"V 3d": 77, "Hf 5d": 13, "O 2p": 8, "Sr 4d": 2, "the rest": 1}}, "structure": {"cell": {"a": 7.81, "b": 8.077, "c": 5.576, "beta": 134.39}, "sites": [["Sr", "4g", 0, 0.2492, 0], ["Hf", "2c", 0, 0, 0.5], ["V", "2d", 0, 0.5, 0.5], ["O", "4h", 0, 0.2549, 0.5], ["O", "4i", 0.2183, 0, 0.0109], ["O", "4i", 0.3004, 0, 0.5739]], "relaxed_in": "r²SCAN+U (U = 1 eV on V)", "starting_structure": "a calculated one from the Alexandria database"}, "ground_state": {"method": "r²SCAN+U", "program": "our DFT code", "energy_above_hull_meV_per_atom": 22, "magnetic_order": "antiferromagnetic"}, "notes_on_the_results": {"notes": ["The remaining notes are on the crystal's structure and ground state.", "The crystal's relaxation began in space group P-1 with 10 atoms in the primitive cell, and ended within 0.03 Å of the higher symmetry of space group C2/m.", "The electrons with a U may settle in several states, and this is the lowest that a search found in this cell."]}, "run_times": {"this_property": ["Our DFT code, r²SCAN+U single point with density of states, 2 runs (20 atoms, 100 k-points, 700-point k-mesh for the density of states, spin-polarised): 2.8 to 3.4 min each on 16 vCPUs (AMD EPYC).", "Of these, the runs added for the analysis of the shells (methods run: r²SCAN+U) used 55 vCPU-minutes.", "Of these, the runs added for the analysis of the band edges (methods run: r²SCAN+U) used 44 vCPU-minutes.", "A calculation may also rest on runs that weren't added for it."]}}